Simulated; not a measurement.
{"material": "amorphous SiO₂/largely crystalline HfO₂ with an oxide layer of 75% Zr and 25% B", "family": "dipole layers between amorphous silica and largely crystalline hafnia", "design": {"dopant": "B", "codopant": "Zr", "share": 75}, "added_cations_1e14_per_cm2": {"B": 1.81, "Zr": 5.44}, "method": "Learned potentials made this structure. NEP89 quenched the two films, and PET-MAD relaxed them, and then, with every mass set to 25 u, melted the middle of the stack at 5000 K, held it at 3200 K for 4.5 ps, cooled it to 1400 K in 9 ps and then to 100 K, and relaxed it. r²SCAN at 500 eV (PAW, Γ point, dipole correction) then relaxed it for up to 12 steps, towards 0.12 eV/Å. Atoms tagged 0 stayed where the potentials put them, and those tagged 2 moved as one body. The undoped stacks' and crystalline oxides' values were calculated beforehand in the DFT code, with the same PAW files. A threshold shift is the vacuum step of a blank, which is the same stack with a layer of HfO₂, less this stack's.", "check_against_measurements": "This method missed its check: for six elements, differences between mean shifts were 0.32 V off, where 0.25 was allowed and predicting no change gives 0.44. That supports a large change's direction, and not its size. The other quantities are unchecked. No measured shift was compared for B. No measured shift was compared for Zr.", "limits": "There is no silicon channel, gate metal or fixed charge, and the layer was put at the interface by hand. The potentials have no explicit long-range electrostatics. PET-MAD's energies favour large dipoles more than r²SCAN's do, so it probably exaggerates differences between layers. The slab's free faces can set its gap. The melt's height is fixed by an assumed volume for each oxide, which the added thickness mostly repeats.", "note": "This is one small glass. Its step scatters from glass to glass by 0.6 to 1.2 V, depending on the layer, so only the mean of many is a prediction. A state's shares are as the DFT code divides it among the atoms, and another division would give other shares.", "zero_of_the_shifts": "The blank only adds HfO₂ to HfO₂, which should shift nothing, yet its vacuum step lies 0.26 ± 0.05 V from that of the stack with no layer, for an unknown cause. So the zero of these shifts is unsure by about that much, and those from the blank were mostly more negative than the measured ones. This layer's mean shift is negative from the blank and positive from the stack with no layer, so the calculation doesn't show which way it moves a threshold.", "threshold_shift_of_all_cells_V": {"mean": -0.106, "standard_error": 0.074, "cells": 128, "mean_from_the_stack_with_no_layer": 0.158}, "r2SCAN": {"vacuum_step_hafnia_less_silica_eV": -1.193, "slab_gap_eV": 4.252, "highest_filled_state_shares": {"Si": 0.0, "O": 0.96, "Hf": 0.04, "Zr": 0.0, "B": 0.0}, "lowest_empty_state_shares": {"Si": 0.0, "O": 0.41, "Hf": 0.53, "Zr": 0.06, "B": 0.0}, "threshold_shift_V": -0.335, "largest_force_left_eV_per_angstrom": 0.11, "dopants": {"B": {"effective_coordination_number": 2.98, "oxygen_bond_angstrom": 1.372, "share_of_its_oxygens_on_Si": 0.0, "share_of_its_oxygens_on_Hf": 0.33}, "Zr": {"effective_coordination_number": 5.1, "oxygen_bond_angstrom": 2.078, "share_of_its_oxygens_on_Si": 0.31, "share_of_its_oxygens_on_Hf": 0.54}}, "Si_O_Si_bridges": 43, "oxygens_on_one_Si": 10, "O_O_bonds": 0}, "structure_from_the_learned_potentials": {"cell_angstrom": [10.5, 10.5, 29.0], "elements": "Si O O O O O O O O O Si O Si O O Si Si Si O O O O Si O O O O O Si O O Si O O O Si Si O O O O O O O O Si O Si O O Si Si Si O Si Si Si Si O O Si O O Si O O O Si O O Si O O O Hf Hf Hf O O Hf Hf O O O O Hf O O O Hf O O Hf O O O Hf O O Hf Hf Hf O Hf O O O O Hf O Hf O O O Hf Hf O O O O Hf O Hf O Hf O O O O Hf O O O O O O O Hf O O O O Hf Hf O Zr O O O O O Zr Zr B O O Zr O B O Zr O O Zr O O O", "tags": "10111111100010110000100100100100111111000100100010111111100011001100011121121111111122221112121212122121122122222111212221212212122211211121122211111111111111111111111", "positions_angstrom": [[6.802, 4.148, 11.499], [1.604, 3.578, 8.561], [9.184, 1.479, 9.584], [10.123, 3.75, 10.328], [7.879, 5.311, 11.795], [8.141, 9.664, 9.737], [7.706, 10.24, 12.332], [5.879, 4.598, 10.221], [5.691, 9.537, 10.563], [5.848, 6.997, 8.924], [1.526, 3.075, 7.028], [8.261, 9.441, 5.297], [9.225, 2.492, 10.827], [1.726, 1.472, 6.963], [10.014, 6.744, 11.7], [0.616, 7.916, 11.616], [8.939, 3.014, 5.943], [4.393, 4.19, 6.97], [9.164, 0.213, 7.42], [5.529, 4.785, 5.912], [3.852, 0.817, 10.58], [5.599, 0.946, 6.126], [9.341, 0.075, 5.803], [0.183, 9.204, 12.453], [7.541, 5.536, 7.482], [2.897, 3.779, 6.365], [5.284, 8.295, 13.797], [0.413, 10.182, 5.541], [8.28, 0.438, 8.741], [2.093, 7.34, 12.134], [4.138, 5.215, 8.203], [7.196, 8.347, 5.929], [1.694, 5.242, 10.639], [7.511, 7.855, 11.529], [1.892, 0.944, 12.622], [0.638, 1.752, 13.315], [1.656, 9.37, 9.38], [2.497, 2.345, 16.552], [1.435, 9.415, 7.781], [3.192, 10.084, 5.892], [8.231, 4.339, 5.24], [7.684, 2.856, 11.089], [5.116, 2.912, 7.666], [6.744, 0.899, 8.456], [8.498, 6.618, 9.546], [7.1, 5.345, 5.922], [7.702, 2.66, 6.967], [7.386, 6.855, 8.425], [3.155, 8.936, 9.846], [7.171, 6.848, 5.242], [1.212, 3.82, 10.086], [4.971, 5.744, 9.5], [2.335, 1.173, 11.062], [7.287, 5.578, 14.622], [4.386, 9.992, 9.754], [8.502, 6.632, 11.161], [7.222, 9.367, 11.047], [1.708, 10.411, 6.524], [7.702, 8.119, 7.459], [9.097, 1.572, 5.152], [8.35, 6.693, 15.066], [3.318, 5.322, 12.977], [4.488, 10.1, 8.121], [6.295, 1.896, 7.264], [0.694, 8.271, 10.034], [10.249, 0.85, 14.408], [5.653, 8.899, 5.947], [4.717, 10.113, 6.512], [10.487, 3.394, 6.454], [2.085, 2.756, 10.917], [2.776, 5.934, 11.577], [4.024, 6.344, 10.649], [4.653, 5.971, 23.848], [6.02, 3.805, 12.854], [9.131, 9.669, 13.573], [6.092, 9.474, 22.322], [10.107, 0.729, 19.318], [5.819, 2.418, 20.188], [1.379, 0.338, 10.04], [6.894, 0.685, 19.487], [1.624, 8.944, 18.523], [10.448, 4.46, 18.656], [7.551, 4.331, 18.86], [4.297, 3.0, 14.904], [2.212, 5.973, 23.797], [0.842, 2.473, 22.316], [9.904, 9.472, 23.848], [4.977, 0.724, 22.03], [8.466, 9.65, 19.554], [5.283, 7.848, 19.226], [4.906, 0.798, 18.483], [10.226, 7.723, 22.034], [1.462, 3.049, 18.21], [4.978, 7.722, 22.035], [1.775, 4.687, 17.001], [10.228, 4.224, 22.032], [8.343, 9.084, 17.404], [2.212, 2.473, 23.79], [4.546, 5.482, 15.441], [8.758, 4.221, 23.425], [6.095, 2.472, 22.326], [9.062, 4.007, 20.046], [9.904, 5.972, 23.848], [9.457, 7.791, 20.04], [1.328, 7.794, 16.777], [4.977, 4.221, 22.034], [2.253, 0.72, 21.834], [0.611, 2.423, 20.132], [0.843, 5.973, 22.322], [2.212, 9.476, 23.795], [3.505, 4.22, 23.422], [7.462, 2.475, 23.804], [7.505, 4.218, 21.841], [5.167, 0.313, 15.661], [5.66, 4.277, 19.01], [3.631, 1.26, 19.926], [7.505, 0.728, 21.841], [3.462, 8.431, 18.999], [7.504, 7.722, 21.84], [4.652, 9.472, 23.846], [3.506, 0.721, 23.42], [0.775, 7.202, 19.2], [6.092, 5.971, 22.324], [1.973, 6.257, 15.058], [3.506, 7.721, 23.424], [7.462, 9.476, 23.795], [5.89, 9.53, 20.272], [2.255, 4.224, 21.836], [5.747, 6.049, 20.163], [8.757, 7.722, 23.424], [9.906, 2.471, 23.845], [10.226, 0.722, 22.03], [8.214, 10.051, 15.456], [9.582, 5.988, 15.853], [4.653, 2.47, 23.848], [8.559, 1.932, 19.865], [9.981, 1.947, 12.162], [4.428, 1.82, 16.672], [7.462, 5.974, 23.797], [6.312, 8.871, 17.805], [8.978, 7.317, 18.147], [2.255, 7.722, 21.84], [0.842, 9.473, 22.32], [8.758, 0.722, 23.425], [4.411, 7.648, 16.166], [2.575, 4.072, 15.127], [7.809, 0.719, 17.66], [3.337, 3.032, 19.177], [2.084, 0.539, 18.87], [8.931, 7.757, 13.991], [10.297, 9.844, 17.689], [3.698, 7.153, 14.049], [5.862, 9.009, 15.547], [1.809, 7.563, 15.509], [10.332, 1.965, 17.558], [7.749, 2.72, 15.332], [6.196, 3.946, 14.819], [2.351, 8.512, 14.72], [4.701, 6.344, 16.525], [5.044, 6.053, 17.797], [8.952, 1.447, 16.098], [5.58, 3.371, 17.174], [1.182, 3.091, 14.06], [0.209, 6.078, 17.459], [9.247, 5.937, 20.58], [0.475, 9.472, 20.22], [7.482, 7.7, 16.025]]}, "structure_after_r2SCAN": {"cell_angstrom": [10.5, 10.5, 29.0], "elements": "Si O O O O O O O O O Si O Si O O Si Si Si O O O O Si O O O O O Si O O Si O O O Si Si O O O O O O O O Si O Si O O Si Si Si O Si Si Si Si O O Si O O Si O O O Si O O Si O O O Hf Hf Hf O O Hf Hf O O O O Hf O O O Hf O O Hf O O O Hf O O Hf Hf Hf O Hf O O O O Hf O Hf O O O Hf Hf O O O O Hf O Hf O Hf O O O O Hf O O O O O O O Hf O O O O Hf Hf O Zr O O O O O Zr Zr B O O Zr O B O Zr O O Zr O O O", "tags": "10111111100010110000100100100100111111000100100010111111100011001100011121121111111122221112121212122121122122222111212221212212122211211121122211111111111111111111111", "positions_angstrom": [[6.683, 4.164, 11.505], [1.604, 3.578, 8.561], [9.142, 1.515, 9.56], [10.042, 3.797, 10.278], [7.748, 5.335, 11.852], [8.101, 9.669, 9.739], [7.556, 10.284, 12.294], [5.796, 4.635, 10.22], [5.597, 9.566, 10.542], [5.848, 6.997, 8.924], [1.526, 3.075, 7.028], [8.261, 9.441, 5.297], [9.128, 2.552, 10.777], [1.726, 1.472, 6.963], [9.886, 6.783, 11.746], [0.436, 7.991, 11.59], [8.939, 3.014, 5.943], [4.393, 4.19, 6.97], [9.164, 0.213, 7.42], [5.529, 4.785, 5.912], [3.729, 0.837, 10.593], [5.599, 0.946, 6.126], [9.341, 0.075, 5.803], [-0.045, 9.26, 12.423], [7.541, 5.536, 7.482], [2.897, 3.779, 6.365], [4.843, 8.458, 13.696], [0.413, 10.182, 5.541], [8.28, 0.438, 8.741], [1.949, 7.447, 12.051], [4.138, 5.215, 8.203], [7.196, 8.347, 5.929], [1.591, 5.306, 10.565], [7.375, 7.872, 11.501], [1.72, 1.002, 12.652], [0.43, 1.803, 13.306], [1.563, 9.4, 9.386], [2.081, 2.558, 16.532], [1.435, 9.415, 7.781], [3.192, 10.084, 5.892], [8.231, 4.339, 5.24], [7.588, 2.909, 11.041], [5.116, 2.912, 7.666], [6.744, 0.899, 8.456], [8.457, 6.601, 9.579], [7.1, 5.345, 5.922], [7.702, 2.66, 6.967], [7.386, 6.855, 8.425], [3.062, 8.968, 9.847], [7.171, 6.848, 5.242], [1.137, 3.855, 10.059], [4.923, 5.786, 9.495], [2.213, 1.209, 11.092], [6.8, 5.76, 14.535], [4.29, 10.027, 9.749], [8.379, 6.643, 11.194], [7.123, 9.39, 11.011], [1.708, 10.411, 6.524], [7.702, 8.119, 7.459], [9.097, 1.572, 5.152], [7.898, 6.817, 15.031], [3.102, 5.451, 12.933], [4.488, 10.1, 8.121], [6.295, 1.896, 7.264], [0.554, 8.318, 10.005], [9.996, 0.942, 14.398], [5.653, 8.899, 5.947], [4.717, 10.113, 6.512], [10.487, 3.394, 6.454], [1.972, 2.795, 10.933], [2.656, 6.028, 11.495], [3.931, 6.405, 10.598], [4.091, 6.171, 23.774], [5.82, 3.79, 12.797], [8.923, 9.74, 13.581], [5.53, 9.674, 22.247], [9.588, 0.927, 19.268], [5.29, 2.595, 20.114], [1.273, 0.357, 10.062], [6.385, 0.872, 19.382], [1.09, 9.118, 18.446], [9.94, 4.624, 18.648], [7.004, 4.532, 18.793], [3.888, 3.145, 14.826], [1.649, 6.173, 23.722], [0.279, 2.673, 22.242], [9.342, 9.673, 23.774], [4.415, 0.924, 21.956], [7.925, 9.839, 19.487], [4.762, 8.049, 19.142], [4.403, 0.984, 18.382], [9.664, 7.923, 21.959], [0.981, 3.234, 18.184], [4.416, 7.922, 21.96], [1.273, 4.868, 16.978], [9.665, 4.424, 21.958], [7.849, 9.259, 17.322], [1.649, 2.673, 23.715], [4.087, 5.623, 15.407], [8.195, 4.421, 23.351], [5.532, 2.673, 22.252], [8.503, 4.203, 19.984], [9.342, 6.172, 23.773], [8.903, 7.99, 19.977], [0.84, 7.899, 16.7], [4.415, 4.422, 21.959], [1.691, 0.92, 21.76], [0.083, 2.589, 20.077], [0.28, 6.174, 22.248], [1.649, 9.676, 23.72], [2.943, 4.42, 23.348], [6.9, 2.676, 23.73], [6.943, 4.418, 21.767], [4.742, 0.471, 15.552], [5.119, 4.465, 18.953], [3.145, 1.403, 19.866], [6.943, 0.928, 21.767], [2.943, 8.607, 18.883], [6.942, 7.922, 21.766], [4.09, 9.672, 23.771], [2.943, 0.921, 23.345], [0.246, 7.392, 19.159], [5.529, 6.172, 22.249], [1.538, 6.369, 14.967], [2.944, 7.921, 23.349], [6.9, 9.676, 23.72], [5.312, 9.752, 20.192], [1.693, 4.424, 21.761], [5.21, 6.252, 20.098], [8.194, 7.922, 23.35], [9.343, 2.671, 23.771], [9.664, 0.922, 21.956], [7.84, 10.209, 15.373], [9.053, 6.048, 15.868], [4.09, 2.67, 23.774], [8.026, 2.128, 19.782], [9.832, 1.98, 12.114], [3.987, 1.968, 16.575], [6.9, 6.174, 23.722], [5.828, 9.057, 17.731], [8.475, 7.511, 18.083], [1.692, 7.922, 21.765], [0.28, 9.673, 22.246], [8.196, 0.922, 23.35], [3.962, 7.816, 16.063], [2.174, 4.242, 15.123], [7.36, 0.903, 17.57], [2.813, 3.198, 19.198], [1.59, 0.699, 18.809], [8.629, 7.845, 14.009], [9.798, 10.016, 17.626], [3.265, 7.311, 13.977], [5.415, 9.17, 15.435], [1.336, 7.667, 15.435], [9.878, 2.135, 17.504], [7.349, 2.898, 15.304], [5.785, 4.075, 14.753], [1.851, 8.632, 14.643], [4.221, 6.512, 16.459], [4.525, 6.242, 17.742], [8.548, 1.59, 16.03], [5.084, 3.53, 17.134], [0.887, 3.195, 14.002], [-0.298, 6.228, 17.45], [8.679, 6.135, 20.504], [-0.057, 9.669, 20.151], [7.021, 7.866, 15.936]]}, "run_times": ["melt and quench of 2 cells with the learned potential PET-MAD, 64 runs (167 atoms): 2,121 to 6,222 s each on 4 vCPUs (AMD EPYC, Intel Xeon).", "r²SCAN relaxation, 128 runs (167 atoms): 126 to 1,137 s each on 16 vCPUs (AMD EPYC, Intel Xeon).", "HSE06 single point, 4 runs (167 atoms): 639 to 1,405 s each on 16 vCPUs (AMD EPYC, Intel Xeon)."]}